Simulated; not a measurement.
{"formula": "NaAg2AcF8", "space_group": "I422", "property": "refractive index and optical absorption", "method": {"name": "r²SCAN by independent particles, moved to HSE06's gap, without excitons, local fields, phonons or spin–orbit coupling", "program": "dft", "known_error": "We have no test on magnets, and in our tests on 54 other crystals with direct gaps over 1.2 eV, it missed the refractive index measured below the gap by 3% on average."}, "notes": ["Spin–orbit coupling, which is left out, narrows the band gap by an estimated 0.06 eV, and may move the onsets by as much.", "The onsets share the error of HSE06's gap. We have no test on such magnets, and in our tests on 44 magnetic insulators of 3d metals HSE06 missed the measured gap by 0.7 eV on average.", "The remaining notes are on the crystal's structure and ground state.", "r²SCAN can choose the wrong magnetic order, or give one to a crystal that really has none."], "caution": "Some of these results are doubtful; see the notes after them.", "values": {"refractive_index_at_long_wavelengths": 1.62, "electronic_permittivity": 2.62, "refractive_index_at_589_nm": 1.65, "refractive_index_at_589_nm_by_polarisation": {"across c": 1.62, "along c": 1.72}, "birefringence_at_long_wavelengths": 0.077, "birefringence_at_589_nm": 0.099, "abbe_number": 19, "onset_of_direct_absorption_at_1_per_μm_eV": 3.2, "onset_above_band_gap_eV": 0.08, "onset_of_direct_absorption_at_10_per_μm_eV": 3.2, "direct_absorption_at_589_nm_per_μm": 0, "efficiency_of_an_ideal_solar_cell_0.5_μm_thick_by_direct_absorption_percent": 0.7}, "structure": {"cell": {"a": 5.693, "c": 11.228}, "sites": [["Na", "2a", 0, 0, 0], ["Ag", "4d", 0, 0.5, 0.25], ["Ac", "2b", 0, 0, 0.5], ["F", "16k", 0.192, 0.3136, 0.6218]], "relaxed_in": "r²SCAN", "starting_structure": "a calculated one, made by putting other elements into a structure from the Materials Project or the Crystallography Open Database and relaxing it with the learned potential PET-OMat"}, "ground_state": {"method": "r²SCAN", "program": "dft", "energy_above_hull_meV_per_atom": 27, "magnetic_order": "antiferromagnetic"}, "notes_on_the_results": {"notes": ["Every transition is moved up by 1.76 eV, which makes the least direct gap 3.20 eV, as in HSE06. The band gap in HSE06 is 3.12 eV, and without phonons nothing is absorbed between the two.", "The transition across r²SCAN's least direct gap is forbidden or nearly so: its Kane energy 2|p|²/m is under 0.01 eV. No transition at that point up to 3.0 eV higher has a mean Kane energy of 1 eV. But absorption is strong just above that gap, so the transition across the least direct gap doesn't describe the edge.", "Up to 10 eV, the mean ε₂, smoothed by 0.1 eV, has peaks of 0.40 at 4.7 eV and 3.1 at 5.9 eV.", "Sunlight (AM1.5G) offers 1.3 mA/cm² above the band gap of 3.12 eV, of which a film 500 nm thick on a mirror, with no reflection at its front, absorbs 0.3 by direct transitions. With only the radiative loss of a perfect absorber with that gap, a film's efficiency would be 0.7%. That is as uncertain as the absorption near the edge.", "The shift exceeds the gap that it corrects, so the strength of the absorption near the edge is uncertain. Where that absorption is strong, the index is uncertain too, even at long wavelengths. In a magnet one shift for all transitions is crude, and those within an ion's own shell, which colour many such crystals, are missing.", "The remaining notes are on the crystal's structure and ground state.", "Without a U, the gap in r²SCAN of a compound with moments on an open d shell can be several times too narrow."]}, "run_times": {"this_property": ["HSE06 single point with band energies (24 atoms, 18 k-points, bands at 2 k-points, spin-polarised): 43 s on 32 vCPUs (Intel Xeon).", "r²SCAN single point with independent-particle optics, 2 runs (24 atoms, 100 k-points, spin-polarised): 1.7 min (1 k-point for the optics, 56 empty bands) and 10 min (100 empty bands, k·p interpolation between the k-points) on 16 vCPUs (Intel Xeon).", "Together these used 3.5 vCPU-hours."]}}